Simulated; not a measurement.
{"what": "The passage of one Pb atom through hexagonal bilayer SiO₂ with no defect.", "series": ["Metals through hexagonal bilayer SiO₂ with no defect (the metal changes)", "Pb through openings in hexagonal bilayer SiO₂ (the opening changes)", "Pb through sheets with no defect (the sheet changes)"], "method": "Plane-wave PAW DFT in our DFT code, with a smooth cutoff about 540 eV, Gaussian smearing of 0.01 eV, a dipole correction and a search for lower electronic states at each minimum and top. Structures, and every value that names no other method, are from r²SCAN+rVV10 on Γ alone, at its own lattice constant. The values of HSE06+rVV10, rev-vdW-DF2, RPBE are single points at those structures, and not their own minima or saddles. HSE06's rVV10 has our DFT code's own fitted damping. RPBE has no dispersion. The periodic cell is neutral, with one guest, and the sheet free-standing, with no substrate, metal film or field. Energies are static, with no zero-point or thermal terms, and with collinear spin and no spin–orbit coupling.", "search": "The learned potential PET-MAD-S 1.6 proposed the structures: it dropped the atom on up to ten spots of each face (or of one, where they're alike) and put it at 16 random places in the sheet, all within 3.2 Å of the cell's middle, and relaxed 2 ways through, of which 1 had its minima relaxed in DFT. The minima and tops given here were then relaxed in r²SCAN+rVV10, with every atom free and the cell fixed, the tops by a climbing elastic band. The atom was also dropped on any of the usual sites that those lacked in r²SCAN+rVV10 itself. The path is the lowest over all those hops, which may be joined through copies by symmetry. Hops that looked far lower than the highest weren't climbed. No path was tried on which the atom stays behind in place of one of the sheet's, so a lower route may exist.", "lab_check": "The barriers are unchecked, as we found no measured one for a metal's passage through a known opening. Against related measurements, mostly on supported sheets or bulk crystals, r²SCAN+rVV10 missed two of our marks. Taking a top under the free atom's energy plus 0.3 eV as passable, it gave 4 of 5 reported outcomes (3 of them inferred with DFT's help), but not the only one that was blocked, Au at bilayer silica. For K on graphene it gave a binding 46% (0.46 eV) stronger, and a height just over 7% lower, than those on graphite, against marks of 25% and 7%. It met our marks on 6 bond lengths in graphene's holes (1.2% off on average; 4 are EXAFS fits of N-doped carbon powders) and on adatoms' sites and magnetism (5 of 6 right, but not Co's site).", "known_errors": "The search can miss a lower path or minimum. A second one, with other random starts and twice the effort, moved 5 of 58 random cases' barriers by over 0.1 eV: one down by 0.4 eV (53%), and four up by 8 to 14%. Another learned potential led DFT to a barrier over 0.1 eV lower in 2 of 27 (by 4 to 5%), and to such a deeper minimum in 1 of 28 (by 7% of its binding). Cells about twice as large moved 10 barriers by 0.05 eV on average (1.5% of their mean, but 45% of the smallest), and their binding energies by up to 7%, though the cases that depend most on the k-mesh weren't among them. In 4 cases VASP, on the same structures, differed by up to 0.02 eV in the barrier (at most 8%) and up to 0.13 eV in the binding energy (29% of that one).", "definitions": "A minimum counts if the guest has pulled none of the sheet's atoms from its place, or else only where no other was found. A landing is the lowest such one that an atom dropped from that side relaxed into, which can lie within the sheet, or at which the proposed paths stopped at over 2.6 Å from the middle on that side, if the way from there has the same top. A barrier is the path's top over that landing, so it leaves out the energy to get away again afterwards. The binding energy is the free atom's and the empty sheet's, less that of the deepest minimum that counts, which needn't lie on the path. A height is over the sheet's middle plane, as that lies about the atom. The solid metal is fcc Pb.", "empty_sheet": {"cell": "Si28O56", "unstrained_lattice_constant_A": 5.262, "faces_are_alike": true, "widest_straight_channel_radius_to_the_nuclei_A": 2.62, "cell_moment_muB": {"r²SCAN+rVV10": 0.0, "HSE06+rVV10": 0.0, "rev-vdW-DF2": 0.0, "RPBE": 0.0}, "highest_filled_and_lowest_empty_level_from_the_upper_vacuum_eV": {"r²SCAN+rVV10": [-8.43, -2.34], "HSE06+rVV10": [-9.31, -2.25]}}, "free_atom_moment_muB": {"r²SCAN+rVV10": 2.0, "HSE06+rVV10": 2.0, "rev-vdW-DF2": 2.0, "RPBE": 2.0}, "energies": {"barrier_from_above_eV": {"r²SCAN+rVV10": 1.92, "HSE06+rVV10": 1.92, "rev-vdW-DF2": 1.97, "RPBE": 2.71}, "binding_energy_eV": {"r²SCAN+rVV10": 0.32, "HSE06+rVV10": 0.28, "rev-vdW-DF2": 0.25, "RPBE": -0.07}, "top_over_the_free_atom_eV": {"r²SCAN+rVV10": 1.61, "HSE06+rVV10": 1.64, "rev-vdW-DF2": 1.71, "RPBE": 2.78}, "deepest_minimum_over_the_solid_metal_eV": {"r²SCAN+rVV10": 2.78}, "top_over_the_solid_metal_eV": {"r²SCAN+rVV10": 4.71}}, "agreement": {"barrier_from_above": "The 4 functionals span 0.79 eV (41% of r²SCAN+rVV10's value), and agree on the sign.", "binding_energy": "The 4 functionals span 0.39 eV (122% of r²SCAN+rVV10's value), and differ in sign.", "top_over_the_free_atom": "The 4 functionals span 1.17 eV (73% of r²SCAN+rVV10's value), and agree on the sign."}, "rates": {"about": "log₁₀ of the passages a second of an atom at the upper landing, by Arrhenius's law with an assumed, and not calculated, attempt frequency of 10¹³ per second. It leaves out getting away on the far side, and the atom's leaving by easier ways.", "at_100_C": {"r²SCAN+rVV10": -12.9, "HSE06+rVV10": -12.9, "rev-vdW-DF2": -13.6, "RPBE": -23.6, "spread_in_decades": 10.7}, "at_400_C": {"r²SCAN+rVV10": -1.4, "HSE06+rVV10": -1.4, "rev-vdW-DF2": -1.7, "RPBE": -7.3, "spread_in_decades": 5.9}}, "landing_from_above": {"height_A": 4.96, "nearest_neighbours_A": {"O": [2.8]}, "guest_hirshfeld_moment_muB": 1.83, "guest_bader_charge_e": 0.03, "largest_move_of_a_sheet_atom_A": 0.06, "cell_moment_muB": {"r²SCAN+rVV10": 2.0, "HSE06+rVV10": 2.0, "rev-vdW-DF2": 2.0, "RPBE": 2.0}, "highest_filled_and_lowest_empty_level_from_the_upper_vacuum_eV": {"r²SCAN+rVV10": [-3.97, -2.99], "HSE06+rVV10": [-4.18, -2.76]}}, "top_of_the_path": {"height_A": 1.74, "nearest_neighbours_A": {"O": [2.59, 2.6], "Si": [2.98, 3.09, 3.1, 3.11, 3.13, 3.14]}, "guest_hirshfeld_moment_muB": 1.18, "guest_bader_charge_e": 0.21, "largest_move_of_a_sheet_atom_A": 0.29, "cell_moment_muB": {"r²SCAN+rVV10": 2.0, "HSE06+rVV10": 2.0, "rev-vdW-DF2": 2.0, "RPBE": 2.0}, "highest_filled_and_lowest_empty_level_from_the_upper_vacuum_eV": {"r²SCAN+rVV10": [-3.98, -2.72], "HSE06+rVV10": [-4.33, -2.61]}, "energy_of_bending_the_sheet_alone_eV": 0.79}, "path": {"about": "From above to below, in r²SCAN+rVV10. Energies count from the landing from above, and the images' include the smearing's entropy.", "steps": [{"minimum_eV": 0.0, "height_A": 4.96, "nearest_neighbours_A": {"O": [2.8]}}, {"hop": "climbed", "top_eV": 0.83, "images_height_A": [4.96, 4.83, 4.6, 4.0, 3.17, 2.95], "images_eV": [0.0, 0.0, 0.05, 0.33, 0.83, 0.82], "images_cell_moment_muB": [2.0, 2.0, 2.0, 2.0, 0.0, 0.0]}, {"minimum_eV": 0.82, "height_A": 2.95, "nearest_neighbours_A": {"O": [2.79, 2.79, 2.79, 2.79, 2.79, 2.79], "Si": [3.34, 3.34, 3.34, 3.34, 3.34, 3.34]}}, {"hop": "climbed", "top_eV": 1.92, "images_height_A": [2.95, 2.52, 1.74, 1.1, 0.42, -0.0], "images_eV": [0.82, 1.15, 1.92, 1.65, 1.07, 0.87], "images_cell_moment_muB": [0.0, 0.0, 2.0, 2.0, 2.0, 2.0]}, {"minimum_eV": 0.87, "height_A": -0.0, "nearest_neighbours_A": {"O": [2.92, 2.92, 3.17, 3.17, 3.17, 3.17], "Si": [3.42, 3.42, 3.42, 3.42, 3.47, 3.47]}}, {"hop": "a copy of another by symmetry", "top_eV": 1.92, "images_height_A": [0.0, -0.42, -1.1, -1.74, -2.52, -2.95], "images_eV": [0.87, 1.07, 1.65, 1.92, 1.15, 0.82], "images_cell_moment_muB": [2.0, 2.0, 2.0, 2.0, 0.0, 0.0]}, {"minimum_eV": 0.82, "height_A": -2.95, "nearest_neighbours_A": {"O": [2.79, 2.79, 2.79, 2.79, 2.79, 2.79], "Si": [3.34, 3.34, 3.34, 3.34, 3.34, 3.34]}}, {"hop": "a copy of another by symmetry", "top_eV": 0.83, "images_height_A": [-2.95, -3.17, -4.0, -4.6, -4.83, -4.96], "images_eV": [0.82, 0.83, 0.33, 0.05, 0.0, 0.0], "images_cell_moment_muB": [0.0, 0.0, 2.0, 2.0, 2.0, 2.0]}, {"minimum_eV": 0.0, "height_A": -4.96, "nearest_neighbours_A": {"O": [2.8]}}]}, "structures": {"about": "Cartesian positions in Å, from r²SCAN+rVV10, of the guest and of 24 of the sheet's atoms about its way.", "cell": [[13.155, 4.557, 0.0], [-10.524, 9.114, 0.0], [0.0, 0.0, 18.0]], "empty": ["Si 0.00 3.04 1.61", "O 0.00 3.04 0.00", "Si 0.00 3.04 -1.61", "Si 2.63 1.52 1.61", "O 2.63 1.52 0.00", "Si 2.63 1.52 -1.61", "O 1.32 2.29 2.15", "O 1.31 2.26 -2.15", "O 2.62 0.00 2.15", "O 2.65 0.00 -2.15", "O -1.31 2.27 2.15", "O -1.32 2.29 -2.15", "Si -2.63 -1.52 1.61", "O -2.63 -1.52 0.00", "Si -2.63 -1.52 -1.61", "O -1.31 -2.27 2.15", "O -1.32 -2.29 -2.15", "Si -2.63 1.52 1.61", "O -2.63 1.52 0.00", "Si -2.63 1.52 -1.61", "O -2.64 0.00 2.15", "O -2.62 0.00 -2.15", "O 1.32 -2.29 2.15", "O 1.31 -2.26 -2.15"], "landing_from_above": ["Pb -1.11 1.94 4.96", "Si 0.00 3.04 1.61", "O -0.03 3.02 0.00", "Si -0.01 3.04 -1.62", "Si 2.64 1.52 1.61", "O 2.64 1.52 0.00", "Si 2.63 1.52 -1.61", "O 1.34 2.32 2.13", "O 1.32 2.29 -2.14", "O 2.58 0.00 2.15", "O 2.62 0.00 -2.15", "O -1.28 2.22 2.18", "O -1.31 2.27 -2.17", "Si -2.63 -1.53 1.61", "O -2.63 -1.53 0.00", "Si -2.63 -1.52 -1.61", "O -1.29 -2.24 2.15", "O -1.31 -2.27 -2.15", "Si -2.64 1.52 1.61", "O -2.60 1.54 0.00", "Si -2.63 1.52 -1.62", "O -2.68 0.00 2.13", "O -2.64 0.00 -2.14", "O 1.34 -2.32 2.15", "O 1.32 -2.29 -2.15"], "top_of_the_path": ["Pb -0.05 0.03 1.75", "Si -0.03 3.12 1.61", "O -0.01 3.11 0.01", "Si -0.01 3.05 -1.60", "Si 2.69 1.54 1.61", "O 2.69 1.56 0.01", "Si 2.64 1.53 -1.61", "O 1.28 2.24 2.10", "O 1.31 2.29 -2.12", "O 2.83 0.02 2.16", "O 2.63 0.01 -2.13", "O -1.43 2.50 2.17", "O -1.32 2.27 -2.12", "Si -2.72 -1.56 1.61", "O -2.70 -1.57 0.01", "Si -2.65 -1.53 -1.60", "O -1.29 -2.22 2.10", "O -1.31 -2.27 -2.12", "Si -2.64 1.50 1.62", "O -2.71 1.55 0.01", "Si -2.65 1.52 -1.60", "O -2.92 -0.04 2.16", "O -2.65 -0.01 -2.12", "O 1.42 -2.42 2.15", "O 1.33 -2.28 -2.13"]}, "run_times": ["relaxation with r²SCAN+rVV10 in our DFT code (12 atoms): 12 s on 8 vCPUs (AMD EPYC).", "starting structures, relaxed by the learned potential PET-MAD-S 1.6 (84 atoms): 62 s on 4 vCPUs (AMD EPYC).", "r²SCAN+rVV10 relaxations in our DFT code, with searches for lower electronic states, 6 runs (84 to 85 atoms): 29 to 420 s each on 16 vCPUs (AMD EPYC, Intel Xeon).", "a search for resting places and paths, by the learned potential PET-MAD-S 1.6 (85 atoms): 314 s on 8 vCPUs (AMD EPYC).", "r²SCAN+rVV10 climbing elastic band in our DFT code, with a search for lower electronic states at its top, 2 runs (85 atoms): 1,524 to 1,589 s each on 16 vCPUs (AMD EPYC, AMD EPYC 9755).", "single points in our DFT code, with searches for lower electronic states, by r²SCAN+rVV10, rev-vdW-DF2, RPBE, 4 runs (1 to 85 atoms): 60 to 420 s each on 16 vCPUs (AMD EPYC, Intel Xeon).", "HSE06+rVV10 single point in our DFT code, started from r²SCAN+rVV10's, with searches for lower electronic states, 3 runs (1 to 85 atoms): 31 to 38 s each on one H100.", "single points in our DFT code, with searches for lower electronic states, by r²SCAN+rVV10 (84 atoms): 46 s on 16 vCPUs (Intel Xeon).", "HSE06+rVV10 single point in our DFT code, started from r²SCAN+rVV10's, with searches for lower electronic states (84 atoms): 18 s on one H200.", "r²SCAN+rVV10 relaxation of the solid metal in our DFT code (1 atoms): 9 s on 8 vCPUs (AMD EPYC)."]}